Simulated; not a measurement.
{"formula": "Pt2RhSe6", "space_group": "C2/m", "property": "one free layer's structure and bands, and the energy to peel it off the crystal", "method": {"name": "r²SCAN+rVV10", "program": "dft", "known_error": "In our tests its exfoliation energies lay within the wide scatter of measurements for three crystals and 35% under the one measurement for a fourth, and of gapless layers only graphene has been compared, whose work function it put 0.3 eV too low."}, "notes": ["Energies are for each Å² that the layer has in the crystal.", "The layer's values leave out spin–orbit coupling.", "The shortest contact between the crystal's layers is Se–Se.", "The layer was relaxed with about 14 Å of vacuum between its images, keeping its symmetry, and wasn't tested for distortions or unstable vibrations.", "The space group and the ground state are the bulk crystal's, as are the sizes of the errors in the later notes, though their warnings about the method hold for the layer too."], "caution": "Some of these results are doubtful; see the notes after them.", "structure": {"free_layer": {"layer_group_in_its_standard_setting": "c2/m11", "cell": {"a": 3.557, "b": 9.789, "gamma": 100.47}, "columns": ["element", "x", "y", "height_Å"], "atoms": [["Pt", 0.6663, 0.3326, -0.013], ["Pt", 0.3337, 0.6674, 0.013], ["Rh", 0.0, 0.0, 0.0], ["Se", 0.2245, 0.449, -1.365], ["Se", 0.5578, 0.1155, -1.353], ["Se", 0.8919, 0.7838, -1.353], ["Se", 0.1081, 0.2162, 1.353], ["Se", 0.4422, 0.8845, 1.353], ["Se", 0.7755, 0.551, 1.365]], "relaxed_in": "r²SCAN+rVV10"}, "bulk_crystal": {"cell": {"a": 11.959, "b": 3.717, "c": 8.178, "beta": 95.15}, "sites": [["Pt", "4i", 0.3333, 0, 0.6678], ["Rh", "2a", 0, 0, 0], ["Se", "4i", -0.0254, 0, 0.6967], ["Se", "4i", 0.3078, 0, 0.3573], ["Se", "4i", 0.3613, 0, 0.9757]], "relaxed_in": "r²SCAN+rVV10", "starting_structure": "a calculated one from the Alexandria database"}}, "values": {"exfoliation_energy_meV_per_Å2": null, "layer_band_gap_eV": null, "layer_spacing_in_the_crystal_Å": 5.03, "shortest_contact_between_layers_Å": 3.24}, "ground_state": {"method": "r²SCAN+rVV10", "program": "dft", "energy_above_hull_meV_per_atom": 8, "magnetic_order": "none"}, "notes_on_the_results": {"notes": ["The state of the free layer is in doubt, since its cell was still changing at our limit on its steps. So the relaxed layer's figures are unreliable, and none is given as a value. Its structure is given as its runs left it.", "By an estimate from runs of rigid layers, the crystal would gain 0.3 meV/Å² by sliding its layers to another stacking.", "The remaining notes are on the crystal's structure and ground state.", "The crystal's relaxation moved far from the starting structure."]}, "run_times": {"this_property": ["r²SCAN+rVV10 single point, 11 runs (9 atoms): from 14 s (90 k-points, cell with vacuum) to 47 s (1,170 k-points) on 16 vCPUs (AMD EPYC), summing to 6.3 min.", "r²SCAN+rVV10 relaxation in a fixed cell, 12 runs (9 atoms, 90 k-points, cell with vacuum): from 18 s (4 steps) to 1.7 min (spin-polarised, 7 steps) on 16 vCPUs (AMD EPYC), summing to 8.4 min.", "r²SCAN+rVV10 single point with band energies (9 atoms, 96 k-points, bands at 114 k-points, cell with vacuum): 26 s on 16 vCPUs (AMD EPYC).", "Together these used 4.1 vCPU-hours."]}}